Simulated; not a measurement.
{"property": "core-level binding energies and their shifts (XPS)", "surface": "bare W(110)", "species": "MeOH (methanol), adsorbed whole. Its O is bonded to 1 W of the surface.", "structure_from": "r²SCAN+rVV10 in our DFT code relaxed it, after a search with a learned potential. It's the lowest structure found in which the adsorbate stays whole, and its reactions, which may lead lower, weren't searched for. In that functional it lies at -1.05 eV from the clean slab and the free adsorbate.", "series": ["Core levels after adsorption of water and the alcohols, ROH, on bare W(110), changing the group R", "Core levels after adsorption of MeOH on the close-packed faces of bare metals, changing the metal", "Core levels after adsorption of MeOH on the metals, nitrides and oxides that meet in selective deposition, changing the surface"], "slab": "The slab was cut from the bulk crystal, with 4 atomic layers. The lowest 2 are held at the bulk's places. Here its cell has 64 W, C, O and 4 H in all, on 1.13 nm², which makes 0.88 of the added species per nm².", "definition": "A binding energy is the energy that takes one electron out of that atom's core shell, with the other electrons relaxed and the nuclei held, as in the main line of an X-ray photoelectron spectrum (XPS). It counts from the Fermi level. For a shift from a gas, the clean face's work function is added. A shift is this line less the other, so that a positive one is a higher binding energy. Its initial-state part is the change in the depth of the shell's Kohn–Sham level without a hole, and its final-state part is the rest, which is negative where the hole is better screened. Satellites, multiplets and vibrations are left out.", "method": "Plane-wave PAW DFT in VASP 6.6.1, in r²SCAN, RPBE and PBEsol, all on that one structure, with a cutoff of 450 eV, real-space projectors, Gaussian smearing of 0.15 eV, a Γ-centred 3×3 mesh, and the Coulomb kernel cut off across the vacuum. The PAW files are W_sv_GW, C, O and H. Each energy is the difference of two self-consistent total energies, with and without the hole (ΔSCF). The hole is spherical and has no spin, and the rest of the core is frozen. The runs have no spin. The electron goes to the Fermi level. Our own classical correction, for a charge and its mirror image with the calculated dipole, takes out the repulsion of the hole's periodic images. Charges are Bader's, from critic2, and count the hole's own. They're only a rough guide to a shift, since a hole makes its atom's basin swell, and the border between two atoms of one element moves easily. So a species' gain of Bader electrons overstates what the hole draws from the slab, most of all where its atom is bonded to the surface. A bond here is a distance within about 0.4 Å of the sum of two covalent radii.", "scale": "The calculation gives only differences, so each functional is made to match one measured line of each element, which no shift depends on: O 1s at 539.9 eV in H2O gas (as given by Ozaki et al., 2016); C 1s at 290.84 eV in CH4 gas (as given by Wang and Chong, 2025); W 4f7/2 at 31.4 eV from the Fermi level in tungsten (as given by the X-Ray Data Booklet).", "known_errors": "Our lab check was on faces of metals, clean and with atoms or small molecules. r²SCAN missed 19 measured shifts of the substrate's own top atoms by 0.07 eV on average, or 20% of their mean size (RPBE by 0.06 eV and PBEsol by 0.06 eV), and by 0.1 at most, and had the right sign in 15 of the 15 of 0.2 eV or more. It missed 34 binding energies by 0.20 eV on average, or 0.05% (RPBE by 0.26 eV and PBEsol by 0.27 eV), and by 0.7 at most. In a change of those from one species or surface to another it missed by 0.29 eV, or 23% of the changes' mean size. That met our own marks. It had no case like this one, with such a species on this sort of substrate, so these values' errors may be larger. On the molecules by which we chose the PAW files, r²SCAN's shifts differed on average from those of all-electron PySCF, whose whole core relaxes, by 0.03 eV for O (2%; 8 molecules; 0.05 eV in the final-state part alone), 0.05 eV for C (1%; 10 molecules; 0.03 eV in the final-state part alone) and 0.07 eV for W (1%; 4 molecules; 0.03 eV in the final-state part alone). In tests on Al, Cu or Ru, a line moved by 0.02 eV on average and 0.07 at most with the holes twice as far apart, at the same coverage (6 holes, in PBEsol); by 0.01 eV on average and 0.02 at most with a finer k-mesh (6 holes, in PBEsol); by 0.04 eV on average and 0.14 at most with a cutoff of 600 eV and exact projectors (6 holes, in r²SCAN). At the top of a tall species the holes' distance moved one by 0.11 eV. No thicker slab of a metal was tested. No shift of a surface species from a free molecule was checked against measurements, and such a one also has the error of the face's vacuum level. The lines are for this coverage, and include the field of the species in the other cells. In three PBEsol tests outside metals, a quarter of the coverage moved a line by 0.14 to 0.37 eV, or 14 to 27% of the species' change to the vacuum level. A line also depends on its structure: bonds 0.02 Å shorter moved one molecule's Hf 4f by 0.22 eV.", "substrate": {"about": "Its own lines are of a hole in a supercell of 64 atoms of the bulk crystal, at the slab's calculated lattice. The scales' crystals have lattices of their own, so even a pure metal's line can differ a little from the one that sets its scale.", "binding_energy_eV": {"W 4f7/2": {"r²SCAN": 31.39, "RPBE": 31.39, "PBEsol": 31.39}}, "clean_face's_work_function_eV": {"r²SCAN": 4.92, "RPBE": 4.68, "PBEsol": 4.92}, "work_function_with_the_species_in_r²SCAN_eV": 4.11}, "lines": [{"line": "O 1s", "atom": "O1", "which_is": "O in MeOH, bonded to H and C, and to W of the surface", "atoms_like_it_with_itself": 1, "bond_lengths_ang": {"H": [0.97], "C": [1.45], "surface W": [2.22]}, "height_over_the_clean_face's_outermost_heavy_atom_ang": 2.3, "binding_energy_eV": {"r²SCAN": 533.56, "RPBE": 533.55, "PBEsol": 533.6}, "shifts": [{"from": "free MeOH's O bonded to H and C", "eV": {"r²SCAN": -0.63, "RPBE": -0.86, "PBEsol": -0.66}, "initial-state_part_in_r²SCAN_eV": 2.91, "final-state_part_in_r²SCAN_eV": -3.54}], "in_r²SCAN": {"bader_charge_without_and_with_the_hole_e": [-1.26, null], "species'_gain_of_bader_electrons_with_the_hole": 0.48, "correction_for_the_hole's_images_already_included_eV": -0.02}}, {"line": "C 1s", "atom": "C2", "which_is": "C in MeOH, bonded to 3 H and O", "atoms_like_it_with_itself": 1, "bond_lengths_ang": {"H": [1.09, 1.09, 1.09], "O": [1.45]}, "height_over_the_clean_face's_outermost_heavy_atom_ang": 3.3, "binding_energy_eV": {"r²SCAN": 286.58, "RPBE": 286.51, "PBEsol": 286.44}, "shifts": [{"from": "free MeOH's C bonded to 3 H and O", "eV": {"r²SCAN": -1.01, "RPBE": -1.24, "PBEsol": -1.12}, "initial-state_part_in_r²SCAN_eV": 1.69, "final-state_part_in_r²SCAN_eV": -2.7}], "in_r²SCAN": {"bader_charge_without_and_with_the_hole_e": [0.42, -0.66], "species'_gain_of_bader_electrons_with_the_hole": 0.45, "correction_for_the_hole's_images_already_included_eV": -0.05}}, {"line": "W 4f7/2", "atom": "W3", "which_is": "surface W bonded to 10 W, and to O of the species", "atoms_like_it_with_itself": 1, "bond_lengths_ang": {"W": "2.75 to 3.19", "species O": [2.22]}, "height_over_the_clean_face's_outermost_heavy_atom_ang": 0.1, "binding_energy_eV": {"r²SCAN": 31.41, "RPBE": 31.41, "PBEsol": 31.42}, "shifts": [{"from": "the substrate's own line", "eV": {"r²SCAN": 0.02, "RPBE": 0.02, "PBEsol": 0.03}, "initial-state_part_in_r²SCAN_eV": 0.19, "final-state_part_in_r²SCAN_eV": -0.17}], "in_r²SCAN": {"bader_charge_without_and_with_the_hole_e": [0.22, -0.35], "correction_for_the_hole's_images_already_included_eV": 0.0}}], "agreement_of_the_functionals": {"shifts_whose_sign_they_agree_on": 2, "shifts_whose_sign_they_disagree_on": 0, "other_shifts_within_0.1_eV_of_zero_in_one_or_more": 1, "their_mean_span": "0.16 eV, or 29% of the shifts' mean size"}, "clean_face's_top_atoms'_binding_energies_in_r²SCAN_eV": ["W bonded to 10 W, 0.0 Å deep: 31.16", "W bonded to 14 W, 2.2 Å deep: 31.40"], "structure": {"about": "In Å, with z along the outward normal. The atoms with lines are numbered, and the rest of the species and the slab's nearest atoms follow.", "cell_ang": [[10.951, 0.0, 0.0], [-3.65, 10.325, 0.0], [0.0, 0.0, 21.0]], "atoms": ["O1 0.00 0.00 0.00", "C2 0.03 1.10 0.93", "W3 0.07 0.10 -2.22", "H 0.96 1.64 0.74", "H -0.82 1.77 0.76", "H 0.02 0.70 1.95", "H -0.74 -0.59 0.20", "W -0.85 2.69 -2.35", "W 2.81 0.11 -2.34", "W 0.97 -2.50 -2.34", "W -2.69 0.08 -2.35", "W -0.85 -1.19 -4.49", "W 0.98 1.39 -4.49", "W 1.88 -1.19 -4.48", "W -1.75 1.38 -4.49", "W 1.90 2.69 -2.34", "W -1.78 -2.50 -2.33"]}, "run_times": ["the ground state of a slab in VASP, in PBEsol and then RPBE and then r²SCAN (70 atoms): 2,624 s on 16 vCPUs (AMD EPYC).", "a core hole of a slab in VASP, in PBEsol and then RPBE and then r²SCAN, 3 runs (70 atoms): 4,207 to 9,430 s each on 16 vCPUs (AMD EPYC, Intel Xeon)."]}